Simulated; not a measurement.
{"formula": "Mn7AuN2", "space_group": "P4/mmm", "property": "magnetocrystalline anisotropy and orbital moments", "method": {"name": "r²SCAN with spin–orbit coupling, in the projected form, by second variation, summed by tetrahedra, without the spins' canting", "program": "dft", "known_error": "On 20 ferromagnetic metals in our tests, given their measured structures and orders, it had the measured easy direction for 16 and the anisotropy constant within a factor of two for 10, but another order can reverse its sign. r²SCAN has no unique form for spins that can tilt. On 60 random magnets with small cells, in the DFT code but with smearing, older PAW data and coarser k-meshes, the spin–orbit part in its multicollinear form, which we trust less, differed from the projected form's by a median of 21%, and had the other sign for 6."}, "notes": ["The anisotropy is for 0 K, and includes the dipolar energy. We haven't tested the orbital moments against measurements.", "The remaining notes are on the crystal's structure and ground state.", "r²SCAN can give a metal moments that are too large, or that the real one lacks, and can choose the wrong order.", "r²SCAN's large moments on Mn made several metals' volumes over 5% too large in our tests."], "structure": {"cell": {"a": 3.996, "c": 7.992}, "sites": [["Mn", "1a", 0, 0, 0], ["Mn", "1b", 0, 0, 0.5], ["Mn", "1c", 0.5, 0.5, 0], ["Mn", "4i", 0, 0.5, 0.2484], ["Au", "1d", 0.5, 0.5, 0.5], ["N", "2g", 0, 0, 0.2492]], "relaxed_in": "r²SCAN", "starting_structure": "a calculated one, made by putting other elements into a structure from the Materials Project or the Crystallography Open Database and relaxing it with the learned potential PET-OMat"}, "values": {"anisotropy_constant_MJ_per_m3": -0.08, "anisotropy_energy_meV_per_magnetic_atom": -0.0091, "easy_plane_at_right_angles_to": "c", "direction_is_clear_of_the_k_point_error": true, "field_that_turns_it_out_of_the_plane_T": 0.13, "spin_magnetisation_T": 1.54, "orbital_moments_μB": {"spins along c": {"Mn1": 0.01, "Mn2": 0.024, "Mn3": 0.011, "Mn4": 0.008, "Au": 0.065, "N": -0.003}, "spins along a": {"Mn1": 0.0, "Mn2": 0.012, "Mn3": 0.009, "Mn4": 0.013, "Au": 0.065, "N": -0.003}}}, "ground_state": {"method": "r²SCAN", "program": "dft", "energy_above_hull_meV_per_atom": 0, "magnetic_order": "ferrimagnetic"}, "notes_on_the_results": {"notes": ["In the calculated order, spins are opposed in all of the Mn3–Mn4 pairs at 2.82 Å and in all of the Mn1–Mn3 pairs at 2.83 Å. An element's sites are numbered as they come in the structure. The real crystal's pattern can be another.", "Spin–orbit coupling is added to the collinear state by second variation. In r²SCAN the spin moments within atomic spheres are Mn1 3.12, Mn2 3.26, Mn3 −4.23, Mn4 3.18, Au 0.09, N −0.07 μB.", "The spins lie in the plane at right angles to c. Along c they cost 0.0091 meV per magnetic atom more, so K = −0.080 MJ/m³, to within about 0.025 from the k-points and how they are summed.", "In meV per magnetic atom, the energy along a less that along c is made of −0.0018 from spin–orbit coupling in second variation with smearing, +0.0010 from removing the smearing and −0.0083 from the dipolar fields between the atoms (without a sample's shape). Half the change in each element's spin–orbit energy is Mn +0.0005, Au −0.0005, N +0.0001. That splits what two elements cause together equally between them, and would add up to the first part if second order were exact. Here the shares add up to +0.0001, which is far from it, so they are at best a rough guide to which element causes the anisotropy.", "Orbital moments are means over a site's atoms, projected on orthogonalised (Löwdin) atomic orbitals, in second variation, and positive where parallel to the atom's spin.", "As a magnet it has no easy axis, and so no magnetic hardness.", "The dipolar part is summed over the spin density of the run without spin–orbit coupling. It leaves out each atom's field on itself, taking an atom to be all the points that lie nearest to it. With touching spheres as the atoms, it would be −0.0081 meV per magnetic atom, in place of −0.0083.", "In its projected form, r²SCAN sees the spin density only along the direction that is being tested, so a tilt of the spins away from that direction has no exchange field. Symmetry lets the spins cant when they lie along some of these directions. The projected form leaves out the energy of that canting, which can exceed the whole anisotropy, and reverse its sign.", "By the DFT code's own check, second variation's spin–orbit part may be off even in sign, through terms of higher order in the coupling or too coarse a k-mesh.", "The finest k-mesh has 3,456 points. The directions' energies are summed on it by tetrahedra, which have no smearing but converge more slowly with the k-mesh. The density, the spin and orbital moments and the elements' shares have a Gaussian smearing of 0.1 eV. The PAW data and the cutoff, of 561 eV, are the defaults of the DFT code."]}, "run_times": {"this_property": ["r²SCAN single point (10 atoms, 432 k-points, spin-polarised): 25 s on 4 vCPUs (Intel Xeon).", "NumPy and SciPy, dipolar sum over the spin density: 6 s on 4 vCPUs (Intel Xeon).", "r²SCAN single point with force-theorem magnetic anisotropy, continued from the converged state (10 atoms, 432 k-points, 3,456-point k-mesh for the non-self-consistent bands, spin-polarised): 3.2 min on 4 vCPUs (Intel Xeon).", "Together these used 15 vCPU-minutes."]}}